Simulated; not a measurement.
{"formula": "VWP2", "space_group": "P-3m1", "property": "optical response and colour of a metal", "method": {"name": "r²SCAN", "program": "dft", "known_error": "In our tests on 21 metals, its reflectance near 633 nm missed the measured one by 4 percentage points in the median, but by 19 to 28 in copper, TiN and AuAl₂, and in an earlier test by 38 in VN."}, "notes": ["The spectrum is that of independent particles, without local fields or spin–orbit coupling. The free electrons' damping isn't calculated, but taken as 0.1 eV. The transitions between bands are smeared by 0.1 eV, and their lifetimes, which would smooth peaks and dips, are left out.", "A reflectance is a flat surface's at normal incidence, and the colour is that of its mirror reflection in daylight. They and ε are means over polarisations. The film is free-standing and has that mean ε, and the sunlight is AM1.5G. The sphere is far smaller than the wavelength, and a value for a range is a mean over photon energy.", "The lowest plasmon is taken as the first energy at which ε₁ rises through zero with an ε₂ under 2, or under 5 if that zero is sharp. The strongest peak of energy loss can lie far higher. Over 8 eV ε₁ often grazes zero, so the plasmon can be many eV wide, and another zero could have counted. Its energy hasn't been tested against measurement."], "structure": {"cell": {"a": 3.175, "c": 6.326}, "sites": [["V", "1a", 0, 0, 0], ["W", "1b", 0, 0, 0.5], ["P", "2d", "1/3", "2/3", 0.2406]], "relaxed_in": "r²SCAN", "starting_structure": "a calculated one from the Alexandria database"}, "values": {"unscreened_plasma_energy_of_free_electrons_eV": 4.18, "least_unscreened_plasma_energy_over_polarisations_eV": 3.85, "polarisation_of_plasmon_and_onset": "along c", "lowest_plasmon_eV": 22.78, "interband_onset_eV": null, "reflectance_percent": {"450 nm": 48, "550 nm": 53, "633 nm": 53, "650 nm": 55}, "permittivity_at_633_nm": {"ε1": 2.0, "ε2": 22}, "interband_ε2": {"0.5 eV": 22, "0.75 eV": 30, "1 eV": 40, "1.25 eV": 32, "1.5 eV": 31, "2 eV": 21, "3 eV": 18, "5 eV": 11}, "colour_CIELAB": {"L*": 77, "a*": -1, "b*": 4, "C*": 4}, "sunlight_absorbed_by_an_opaque_piece_percent": 44, "daylight_through_a_10_nm_film_percent": 21, "width_of_hyperbolic_range_eV": 0.0, "absorption_of_a_small_sphere_in_water_um2_per_um3": {"400 to 700 nm": 12, "700 to 1350 nm": 4.1}, "mean_interband_ε2_from_800_to_2500_nm": 32}, "ground_state": {"method": "r²SCAN", "program": "dft", "energy_above_hull_meV_per_atom": 41, "magnetic_order": "none"}, "notes_on_the_results": {"notes": ["The free electrons' plasma energy is 4.18 eV (3.9 across c and 4.8 along c). The plasmon is given for light polarised along c, where the crystal conducts best. That polarisation's ε₁ first rises through zero at 0.79 eV, but with an ε₂ of 30 that is too damped to count as a plasmon. The lowest zero that is sharp, or has little loss, is the plasmon at 22.78 eV.", "Up to 8 eV, the mean ε₂ of the transitions between bands has local peaks of 45 at 0.9 eV and 12 at 5.8 eV. For light polarised along c, the ε₂ of the transitions between bands is already over 1 at 0.3 eV, the lowest energy that is looked at, so no onset is given. A clear window, in which it stays under 1 just above the plasmon, is looked for only where the plasmon lies under 5 eV.", "At 633 nm, by axis, ε is 3.4 + 20i across c and −0.64 + 24i along c. Depending on the polarisation, it reflects 51% across c and 57% along c, a contrast of 6 points.", "The absorption of a small sphere of it in water has no strong, clear peak between 0.5 and 5 eV, but rises to 37 μm² per μm³ by 5 eV. The sphere's plasmon needs ε₁ near −3.5 and a small ε₂.", "From 5.85 eV to 7.75 eV, ε₁ is negative for one polarisation and positive for another, and that is the widest of several such stretches. But to count as hyperbolic it has to be larger in size than ε₂ in both, and no such range is 0.05 eV wide. Within that stretch it comes nearest at 7.36 eV, where ε is 1.4 + 9.5i across c and −2.6 + 9.1i along c.", "The remaining notes are on the crystal's structure and ground state.", "The crystal lies 41 meV per atom above another structure of this formula, one from our own calculations in space group P6_3/mmc."]}, "run_times": {"this_property": ["r²SCAN single point with independent-particle optics (4 atoms, 1,344 k-points, 48 bands, k·p interpolation between the k-points): 29 s on 4 vCPUs (AMD EPYC)."]}}